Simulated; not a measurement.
{"formula": "SrPbHf2O6", "space_group": "Imm2", "property": "effective masses", "method": {"name": "r²SCAN without spin–orbit coupling or phonons, as the bare bands' conductivity masses, averaged over each edge's carriers at 300 K", "program": "The DFT code and BoltzTraP2 26.3.1", "known_error": "Without spin–orbit coupling, masses in compounds of Tl, Pb, Bi, Po or At can be far off, and in our tests on two lead chalcogenides were about four times the measured ones or more."}, "notes": ["A carrier's mass is the harmonic mean over directions.", "The distance to the next band is the least at one k-point, among the states within 0.1 eV of the edge.", "Spin–orbit coupling on its heavy atoms can change the masses markedly.", "Coordinates of k are in the reciprocal axes of the conventional cell.", "The remaining notes are on the crystal's structure and ground state.", "The gap in r²SCAN is typically 20 to 30% too narrow, by our tests.", "With spin–orbit coupling a gap in r²SCAN is usually too narrow, so it needn't be nearer the real one than the gap without."], "values": {"electron_mass_mₑ": 0.51, "electron_masses_by_direction_mₑ": {"along a": 0.42, "along b": 0.44, "along c": 0.85}, "electron_density_of_states_mass_mₑ": 0.93, "effective_density_of_conduction_states_at_300_K_per_cm3": 2.3e+19, "conduction_bottom_at": "zone-boundary point k = (0.5, 0.5, 0)", "distance_to_the_next_conduction_band_eV": 0.51, "hole_mass_mₑ": 2.3, "hole_masses_by_direction_mₑ": {"along a": 1.7, "along b": 1.8, "along c": 5.5}, "hole_density_of_states_mass_mₑ": 4.1, "effective_density_of_valence_states_at_300_K_per_cm3": 2.1e+20, "valence_top_at": "near k = (0.67, 0, 0)", "distance_to_the_next_valence_band_eV": 0.5}, "structure": {"cell": {"a": 5.807, "b": 8.143, "c": 5.84}, "sites": [["Sr", "2a", 0, 0, 0], ["Pb", "2b", 0, 0.5, 0.0285], ["Hf", "4d", 0, 0.2491, 0.5077], ["O", "2a", 0, 0, 0.428], ["O", "2b", 0, 0.5, 0.5719], ["O", "8e", 0.2504, 0.2083, 0.7551]], "relaxed_in": "r²SCAN", "starting_structure": "a calculated one, made by putting other elements into a structure from the Materials Project or the Crystallography Open Database and relaxing it with the learned potential PET-OMat"}, "ground_state": {"method": "r²SCAN", "program": "dft", "energy_above_hull_meV_per_atom": 14, "magnetic_order": "none"}, "run_times": {"this_property": ["r²SCAN single point with band energies (10 atoms, 4×4×4 k-mesh, bands at 64 k-points): 16 s on 4 vCPUs (Intel Xeon).", "r²SCAN single point with band energies, 5 runs (10 atoms, 4×4×4 k-mesh): from 10 s (bands at 239 k-points) to 29 s (bands at 257 k-points) on 16 vCPUs, summing to 94 s.", "BoltzTraP2, band interpolation and Boltzmann transport (10 atoms, 3 bands, 787 irreducible k-points): 29 s on 4 vCPUs (AMD EPYC).", "Together these used 28 vCPU-minutes."]}}